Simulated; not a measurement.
{"formula": "HfMn6GaSn5", "space_group": "P-6m2", "property": "Mössbauer parameters", "of": {"nucleus": "119Sn"}, "method": {"name": "r²SCAN", "program": "dft", "known_error": "In our tests its isomer shifts missed 27 measured ones by 0.12 mm/s on average, and its splittings were typically a quarter off, and too large for tin(II)."}, "notes": ["The parameters are for atoms at rest. Velocities are for the γ ray of 23.87 keV. The splitting has the sign of eQVzz, for the excited level's tabulated quadrupole moment Q of −132 mb (Stone, IAEA, INDC(NDS)-0833, 2021). A site's number counts its element's sites in the structure's order.", "The hyperfine field rests on the calculated magnetic order, leaves out its orbital and dipolar parts, and isn't given as a value. At Sb in Pd₂MnSb it was 15% too large (Phys. Rev. C 13, OSTI 7362589).", "The isomer shift is against CaSnO₃ or SnO₂, from the density at the nucleus by a straight line that is fitted to the measured shifts of 27 sites. How well it ranks similar crystals hasn't been tested.", "Spin–orbit coupling is left out, which can move the gradients at and beside Hf and Sn. In our tests it moved some heavy elements' by next to nothing, and Bi's in Bi₂Se₃ by over half.", "The gradients are those of the magnetic state, whose order, uneven filling of the orbitals or slight distortion can give a site a gradient or an asymmetry that the structure's symmetry forbids.", "The remaining notes are on the crystal's structure and ground state.", "r²SCAN puts grey tin, the reference for Sn, about 0.1 eV per atom too far below white tin, the metal (against the real difference in Mehl et al., arXiv:2010.07168). So a metal's formation energy can be about 0.1 eV too high for each Sn atom, as our fit to measured intermetallics also finds, with a wide scatter. That changes its energy above the hull only where elemental Sn is a competing phase.", "A non-collinear magnetic order, of which none was calculated, may be lower.", "r²SCAN can give a metal moments that are too large, or that the real one lacks, and can choose the wrong order.", "r²SCAN's large moments on Mn made several metals' volumes over 5% too large in our tests."], "caution": "The crystal's structure or ground state is in some doubt; see the notes after the results.", "structure": {"cell": {"a": 5.484, "c": 8.979}, "sites": [["Hf", "1a", 0, 0, 0], ["Mn", "6n", 0.4968, 0.5032, 0.2392], ["Ga", "1c", "1/3", "2/3", 0], ["Sn", "1d", "1/3", "2/3", 0.5], ["Sn", "1e", "2/3", "1/3", 0], ["Sn", "1f", "2/3", "1/3", 0.5], ["Sn", "2g", 0, 0, 0.3291]], "relaxed_in": "r²SCAN", "starting_structure": "a calculated one, made by putting other elements into a structure from the Materials Project or the Crystallography Open Database and relaxing it with the learned potential PET-OMat"}, "values": {"sites": {"Sn1": {"isomer_shift_mm_per_s": 2.06, "quadrupole_splitting_mm_per_s": 1.63, "Vzz_1e21_V_per_m2": -19.6, "asymmetry": 0.16, "Vzz_axis": "along c", "contact_hyperfine_field_T": null}, "Sn2": {"isomer_shift_mm_per_s": 1.63, "quadrupole_splitting_mm_per_s": 1.15, "Vzz_1e21_V_per_m2": -13.8, "asymmetry": 0.06, "Vzz_axis": "along c", "contact_hyperfine_field_T": null}, "Sn3": {"isomer_shift_mm_per_s": 2.06, "quadrupole_splitting_mm_per_s": 1.49, "Vzz_1e21_V_per_m2": -17.8, "asymmetry": 0.23, "Vzz_axis": "along c", "contact_hyperfine_field_T": null}, "Sn4": {"isomer_shift_mm_per_s": 1.87, "quadrupole_splitting_mm_per_s": -0.24, "Vzz_1e21_V_per_m2": 2.84, "asymmetry": 0.16, "Vzz_axis": "at right angles to c", "contact_hyperfine_field_T": null}}, "mean_isomer_shift_mm_per_s": 1.89}, "ground_state": {"method": "r²SCAN", "program": "dft", "energy_above_hull_meV_per_atom": 24, "magnetic_order": "antiferromagnetic"}, "notes_on_the_results": {"notes": ["At Sn1 the calculation gives a contact hyperfine field of size 18.4 T.", "At Sn2 the calculation gives a contact hyperfine field of zero.", "At Sn3 the calculation gives a contact hyperfine field of size 14.5 T.", "At Sn4 the calculation gives a contact hyperfine field of size 2.1 T.", "By Löwdin's projections, Sn1's valence shell holds 1.53 s and 2.81 p electrons, of which the p orbital along the axis of Vzz holds 1.14 electrons, and the two across it 0.84 each on average; Sn2's valence shell holds 1.38 s and 3.28 p electrons, of which the p orbital along the axis of Vzz holds 1.22 electrons, and the two across it 1.03 each on average; Sn3's valence shell holds 1.55 s and 2.93 p electrons, of which the p orbital along the axis of Vzz holds 1.20 electrons, and the two across it 0.87 each on average. These counts move charge from anions to cations, so they compare only between sites with like neighbours, and to about 0.03 electron. In our tests such counts followed large changes of a gradient, but not always those of about 10%. In a few test crystals an s electron was worth about +3.6 mm/s of shift, and a p electron −0.4.", "The remaining notes are on the crystal's structure and ground state.", "In its magnetic order, a distortion strains the crystal by up to 0.3% and shifts atoms by up to 0.08 Å, which is averaged out in the structure that is given."]}, "run_times": {"this_property": ["r²SCAN single point with electric field gradients, 2 runs (26 atoms, spin-polarised): 2.8 min (135 k-points) and 3.8 min (240 k-points) on 16 vCPUs (AMD EPYC).", "r²SCAN single point (26 atoms, 300 k-points, spin-polarised): 5.6 min on 16 vCPUs (AMD EPYC).", "Together these used 3.2 vCPU-hours."]}}